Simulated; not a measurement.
{"fragment": "B2", "formula": "B2", "face": "CsCl-type RuSi(110)", "about": "Part of a survey of atoms and small clusters of C, B, Si and P, some with N or O, which a precursor or co-reactant might leave in the thermal atomic layer deposition of RuSi on itself. The slab was cut from the crystal at rev-vdW-DF2's lattice (a = 2.931 Å), and is 6.3 Å thick, with its lowest 50% of atoms held and Ru and Si outermost. In rev-vdW-DF2 it had the lowest surface energy of 8 endings of 5 low-index faces that aren't polar, each in its smallest cell, at chemical potentials midway between those of the film's equilibria with its two neighbouring solids. In rev-vdW-DF2's tests of this slab with Cl, CO and an adatom, a finer k-mesh than the energies' moved an energy of adsorption by up to 0.03 eV (1.5%), a wider cell (where the site was the same) by 0.02 eV (1.1%), and more held layers by 0.04 eV (2.2%), where the percentages are of those energies' mean size. The film is taken to be this form of the crystal, though it may grow in another, or be amorphous.", "method": "Plane-wave PAW DFT. rev-vdW-DF2 made the structures and vibrations, from starts that learned potentials proposed, and r²SCAN+rVV10, optB88-vdW and RPBE are single points on those structures. optB88-vdW is close kin to rev-vdW-DF2, so their agreement shows little, and RPBE has no dispersion, so it binds large fragments too weakly. A star marks what is adsorbed. Each fragment is alone in its cell on a clean face, where a film that grows is crowded and rough. Energies are electronic, with no zero-point energy unless they say so. The slab is Ru32Si32, with its lowest 32 atoms held, in a cell of 0.97 nm² by 20 Å, with a dipole correction. Its k-mesh is 2×2 shifted for structures and 3×3 for energies, which are extrapolated from a Gaussian smearing of 0.2 eV. Each energy had a search for lower electronic states. rev-vdW-DF2's also tested for a magnet, and the other methods have spin only where it found one. Free molecules and solids were relaxed in rev-vdW-DF2 too, in cells and meshes of their own, and each method has one cutoff for them and the slab. Atoms count as bonded within 1.22 times the sum of their covalent radii plus 0.1 Å, and hollows of different stacking aren't told apart. Wavenumbers are with the slab held still, so by the reduced mass the stretch of a bond to one of its atoms is too low, by up to about half where that atom is much the lighter.", "search": "The learned potential PET-MAD relaxed 40 starts, which were made by docking it at random sites. It then tried 16 changes to the lowest. Another learned potential relaxed 48 more starts. DFT relaxed 2 of the proposed structures.", "known_errors": ["Against 9 binding energies of H, O and small molecules on Ru, Rh and Ir, derived from measurements, the mean absolute error was 0.33 eV (29% of the mean size) in rev-vdW-DF2, 0.49 (43%) in r²SCAN+rVV10, 0.33 (29%) in optB88-vdW and 0.29 (25%) in RPBE. In rev-vdW-DF2, all of them were too strong. RPBE's error is mostly that of NH₃ and two alkanes, which it binds too weakly or not at all. In rev-vdW-DF2, 7 differences between them of over 0.2 eV (0.61 on average) were 25% off, and 100% had the right sign. So rev-vdW-DF2 missed our pass mark (0.2 eV and 25%, with differences under 50% off and 85% right in sign). Trends between faces are barely tested. No measured case had a halogen, a precursor or a large ligand, or was on Mo or a compound.", "No measured case had B, Si, P, a bare cluster or a C–C scission, and the error in an energy of formation grows with each atom.", "A random 75 early fragments were searched again, about three times as hard and from another seed. In rev-vdW-DF2 that found a state over 0.1 eV lower (3% of a mean formation energy) in 6 of them, by at most 0.8 eV. The larger ones among them had had about 50 to 65 starts on PET-MAD, where later ones have 112."], "formation_energy_eV": {"reaction": "2 BH3(g) → B2* + 3 H2(g)", "rev-vdW-DF2": -0.8, "r²SCAN+rVV10": -0.87, "optB88-vdW": -0.49, "RPBE": -0.22, "range": "0.65 eV, 109% of their mean size (0.38 eV without RPBE)", "signs": "agree"}, "formation_energy_per_atom_eV": {"rev-vdW-DF2": -0.4, "r²SCAN+rVV10": -0.44, "optB88-vdW": -0.24, "RPBE": -0.11}, "in_rev-vdW-DF2": {"bonded": "B to 2 Ru and 2 Si; B to 2 Ru and 1 Si", "bonds_to_the_slab_Å": {"B1–Si(s)": [1.98, 1.99], "B1–Ru(s)": [2.23, 2.33], "B2–Si(s)": [2.0], "B2–Ru(s)": [2.03, 2.07]}, "own_bonds_Å": {"B1–B2": 1.68}, "bader_charge_e": -1.37, "bader_charges_e": {"B1": -1.07, "B2": -0.3}, "work_function_eV": {"clean": 5.14, "with_it": 5.13}, "d_band_centre_of_the_bonded_atoms_when_clean_eV": -1.33, "largest_move_of_a_slab_atom_Å": 0.57, "wavenumbers_cm-1": "308 411 546 582 595 881", "poses_and_their_eV_above_it_on_the_structures_mesh": [["B to 2 Ru and 1 Si (×2)", -0.03], ["B to 2 Ru and 2 Si; B to 2 Ru and 1 Si", 0.0]], "structure_Å": "B1 0.00 0.00 0.75; B2 0.27 -1.62 1.10; Si(s) -1.42 -1.23 0.09; Si(s) 0.94 1.57 0.01; Ru(s) -1.71 1.34 -0.10; Ru(s) 1.78 -1.03 -0.11; Ru(s) 0.00 -3.32 -0.05"}, "run_times": ["a search for a fragment's poses with the learned potential PET-MAD (66 atoms): 76 s on 16 vCPUs (AMD EPYC).", "relaxations with a learned potential, and not DFT (66 atoms): 8 s on one shared H100.", "rev-vdW-DF2 relaxation of a slab, 3 runs (64 to 66 atoms): 22 to 63 s each on 16 vCPUs (AMD EPYC, Intel Xeon).", "rev-vdW-DF2 single point on a slab, with a search for lower electronic states, 4 runs (64 to 66 atoms): 17 to 189 s each on 16 vCPUs (AMD EPYC).", "r²SCAN+rVV10 single point on a slab, with a search for lower electronic states, 2 runs (64 to 66 atoms): 90 to 117 s each on 16 vCPUs (AMD EPYC, Intel Xeon).", "optB88-vdW single point on a slab, with a search for lower electronic states, 2 runs (64 to 66 atoms): 28 to 31 s each on 16 vCPUs (AMD EPYC).", "RPBE single point on a slab, with a search for lower electronic states, 2 runs (64 to 66 atoms): 19 to 24 s each on 16 vCPUs (AMD EPYC).", "rev-vdW-DF2 force constants of an adsorbate by finite differences in the DFT code (66 atoms): 79 s on 16 vCPUs (AMD EPYC)."]}